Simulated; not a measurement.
{"series": "XPS shifts: pairs of H in oxygen vacancies in amorphous In–Ga–Zn oxides in which Zn is 1/3 of the cations", "what_changes": "how much of the rest is Ga, in place of In, and the rate of cooling where the members' names differ in it", "about": "These values are gathered from the members' own records, and the series may have further members that aren't given here. A pair of members is compared in the methods that have both. The methods disagree on it if two put it in opposite orders, each by more than any stated margin, and it's otherwise too close to tell if one is within that margin. Signs are counted likewise. A percentage is null where the mean size is within the margin. Agreement between methods doesn't show that they're right.", "quantities": [{"quantity": "the mean over a film of the In 3d shift of the nearest metal to an H on metal at charge +2, with the hole, in eV", "methods_and_checks": ["Plane-wave PAW DFT in VASP 6.6.1, with the potentials In_d, Ga_d_GW, Zn, O and H, at 450 eV, in a periodic amorphous cell of about 72 metal atoms, made self-consistent at the one k-point (¼, ¼, ¼). Each run begins with a rough one in PBEsol, which in a charged cell gives a BRMIX warning, as it starts from neutral atoms. Every run is a single point at a structure that r²SCAN relaxed in our DFT code, in a cell that a learned potential had quenched. A defect's structure is a minimum from a search about one site. It needn't be the lowest there, nor its charge the stable one. The cell has one defect for about 100 O, and a uniform background cancels any charge. Its O are matched to the perfect film's by the least movement, which also names any vacant site, and a distance from the defect is from the nearest of that site and its H. r²SCAN and LAK are meta-GGAs, and HSE06 is a screened hybrid. A shift is a core electron's binding energy, as XPS sees it, less its element's mean in the perfect cell. An initial-state shift has no hole, and is that of the depth of r²SCAN's 1s level, for the metals too. A shift with the hole comes from the cost in total energy of taking an electron from one atom's O 1s, In 3d, Ga 2p or Zn 2p shell and out of the cell, while the valence electrons relax, without spin, and the atoms and the other core electrons are held. That cost less the 1s level's depth is set against its mean over eight O, or two atoms of that metal, drawn at random from the perfect cell, and the difference is added to the initial-state shift. A defect's cell is aligned with the perfect one on the levels of the half of the atoms that lie furthest from the defect. The atoms described are any hydroxyl's O, the nearest metal to any H on metal and, where electrons are trapped, the nearby metal or pair of metals whose spheres gain most s electrons in r²SCAN. Beside an H, those must also match the metals that hold the electrons in our DFT code. If that leaves no O or no metal, the most changed one is added, which is that within 4 Å whose 1s level the defect moves most, up or down. In, Ga and Zn count as bonded to O within 2.65, 2.35 and 2.5 Å, and to H within 2.45, 2.2 and 2.25, and H to O within 1.3. An initial-state shift can have the wrong sign beside a defect: in our first 450 or so defects, r²SCAN's hole added 0.4 to 1.0 eV at a hydroxyl, and took 0.3 to 1.0 eV from a metal with trapped electrons, 0.2 ± 0.1 from a hydride's metal and 0.1 ± 0.2 from an O beside a vacancy. Beside a charged defect that was alone, with no free carriers, the shifts would be roughly 0.2 eV higher for each positive charge and lower for each negative one, which can be 100% of them, and that isn't added. The few drawn atoms leave the zero of the shifts with a hole unsure by about 0.04 eV, or 8% of a shift of 0.5 eV. In five defects' cells, a cutoff of 600 eV or four k-points moved r²SCAN's shifts by at most 0.01 eV, or 2% of their mean size. Between gases, such shifts were within about 5% of those of PySCF with all electrons, though each metal had only two or three gases. No larger cell was tried, and no second code has repeated a film. Against hydroxyls' measured O 1s shifts in eight crystalline hydroxides and oxyhydroxides, r²SCAN's were 14% (0.16 eV) off on average, mostly too small, which passes our bar of 25%. LAK's and HSE06's were 12% off. In amorphous InGaZnO₄, ZnGa₂O₄ and ZnAl₂O₄, seven separations of O 1s from a metal's line, less the same in that metal's own oxide, were 92% (0.23 eV) off in r²SCAN, which misses that bar, though the sources themselves scatter by 0.1 to 0.3 eV. The shifts of metal–metal bonds in GaSe and InSe had the right sign and were 33% too small, but are too few for a test. No shift at a vacancy or a hydride was checked. Sites with no such form, which can be most of them, give no value. Two sites that lead to one form count once, and a quantity is over those that have it in all its methods. The methods share their atoms, so they can agree on a difference that is only the sample's scatter."], "members": [{"member": "In:Ga:Zn = 2:0:1, cooled at 30 K/ps", "note": "Over 6 values, with a standard error of about 0.10. In 2, the form leaves a lasting rearrangement of the film.", "r²SCAN": -0.03, "LAK": -0.04, "HSE06": -0.04}, {"member": "In:Ga:Zn = 5:1:3, cooled at 10 K/ps", "note": "Over 5 values, with a standard error of about 0.13. In 1, the form leaves a lasting rearrangement of the film.", "r²SCAN": 0.28, "LAK": 0.28, "HSE06": 0.3}, {"member": "In:Ga:Zn = 3:1:2, cooled at 10 K/ps", "note": "Over 4 values, with a standard error of about 0.14. In 1, the form leaves a lasting rearrangement of the film.", "r²SCAN": 0.26, "LAK": 0.25, "HSE06": 0.27}, {"member": "In:Ga:Zn = 4:2:3, cooled at 10 K/ps", "note": "Over 4 values, with a standard error of about 0.12.", "r²SCAN": 0.14, "LAK": 0.14, "HSE06": 0.15}, {"member": "In:Ga:Zn = 1:1:1, cooled at 10 K/ps", "note": "Over 4 values, with a standard error of about 0.13. In 1, the form relaxes to another structure in HSE06.", "r²SCAN": 0.28, "LAK": 0.27, "HSE06": 0.28}], "agreement": {"margin": 0.2, "all methods": {"on_each_member's_sign": {"agree": 3, "disagree": 0, "too_close_to_tell": 2}, "on_each_pair's_order": {"agree": 3, "disagree": 0, "too_close_to_tell": 7}}, "LAK against r²SCAN": {"on_each_member's_sign": {"agree": 3, "disagree": 0, "too_close_to_tell": 2}, "on_each_pair's_order": {"agree": 3, "disagree": 0, "too_close_to_tell": 7}, "mean_difference": -0.006, "mean_absolute_difference_as_percent_of_the_mean_size": null, "mean_absolute_difference_in_changes_between_members_as_percent_of_their_mean_size": null}, "HSE06 against r²SCAN": {"on_each_member's_sign": {"agree": 3, "disagree": 0, "too_close_to_tell": 2}, "on_each_pair's_order": {"agree": 3, "disagree": 0, "too_close_to_tell": 7}, "mean_difference": 0.006, "mean_absolute_difference_as_percent_of_the_mean_size": null, "mean_absolute_difference_in_changes_between_members_as_percent_of_their_mean_size": null}}}, {"quantity": "the mean over a film of the In 3d shift of the nearest metal to an H on metal at charge 0, with the hole, in eV", "methods_and_checks": ["Plane-wave PAW DFT in VASP 6.6.1, with the potentials In_d, Ga_d_GW, Zn, O and H, at 450 eV, in a periodic amorphous cell of about 72 metal atoms, made self-consistent at the one k-point (¼, ¼, ¼). Each run begins with a rough one in PBEsol, which in a charged cell gives a BRMIX warning, as it starts from neutral atoms. Every run is a single point at a structure that r²SCAN relaxed in our DFT code, in a cell that a learned potential had quenched. A defect's structure is a minimum from a search about one site. It needn't be the lowest there, nor its charge the stable one. The cell has one defect for about 100 O, and a uniform background cancels any charge. Its O are matched to the perfect film's by the least movement, which also names any vacant site, and a distance from the defect is from the nearest of that site and its H. r²SCAN and LAK are meta-GGAs, and HSE06 is a screened hybrid. A shift is a core electron's binding energy, as XPS sees it, less its element's mean in the perfect cell. An initial-state shift has no hole, and is that of the depth of r²SCAN's 1s level, for the metals too. A shift with the hole comes from the cost in total energy of taking an electron from one atom's O 1s, In 3d, Ga 2p or Zn 2p shell and out of the cell, while the valence electrons relax, without spin, and the atoms and the other core electrons are held. That cost less the 1s level's depth is set against its mean over eight O, or two atoms of that metal, drawn at random from the perfect cell, and the difference is added to the initial-state shift. A defect's cell is aligned with the perfect one on the levels of the half of the atoms that lie furthest from the defect. The atoms described are any hydroxyl's O, the nearest metal to any H on metal and, where electrons are trapped, the nearby metal or pair of metals whose spheres gain most s electrons in r²SCAN. Beside an H, those must also match the metals that hold the electrons in our DFT code. If that leaves no O or no metal, the most changed one is added, which is that within 4 Å whose 1s level the defect moves most, up or down. In, Ga and Zn count as bonded to O within 2.65, 2.35 and 2.5 Å, and to H within 2.45, 2.2 and 2.25, and H to O within 1.3. An initial-state shift can have the wrong sign beside a defect: in our first 450 or so defects, r²SCAN's hole added 0.4 to 1.0 eV at a hydroxyl, and took 0.3 to 1.0 eV from a metal with trapped electrons, 0.2 ± 0.1 from a hydride's metal and 0.1 ± 0.2 from an O beside a vacancy. Beside a charged defect that was alone, with no free carriers, the shifts would be roughly 0.2 eV higher for each positive charge and lower for each negative one, which can be 100% of them, and that isn't added. The few drawn atoms leave the zero of the shifts with a hole unsure by about 0.04 eV, or 8% of a shift of 0.5 eV. In five defects' cells, a cutoff of 600 eV or four k-points moved r²SCAN's shifts by at most 0.01 eV, or 2% of their mean size. Between gases, such shifts were within about 5% of those of PySCF with all electrons, though each metal had only two or three gases. No larger cell was tried, and no second code has repeated a film. Against hydroxyls' measured O 1s shifts in eight crystalline hydroxides and oxyhydroxides, r²SCAN's were 14% (0.16 eV) off on average, mostly too small, which passes our bar of 25%. LAK's and HSE06's were 12% off. In amorphous InGaZnO₄, ZnGa₂O₄ and ZnAl₂O₄, seven separations of O 1s from a metal's line, less the same in that metal's own oxide, were 92% (0.23 eV) off in r²SCAN, which misses that bar, though the sources themselves scatter by 0.1 to 0.3 eV. The shifts of metal–metal bonds in GaSe and InSe had the right sign and were 33% too small, but are too few for a test. No shift at a vacancy or a hydride was checked. Sites with no such form, which can be most of them, give no value. Two sites that lead to one form count once, and a quantity is over those that have it in all its methods. The methods share their atoms, so they can agree on a difference that is only the sample's scatter."], "members": [{"member": "In:Ga:Zn = 2:0:1, cooled at 30 K/ps", "note": "Over 12 values, with a standard error of about 0.08. In 2, the form relaxes to another structure in HSE06. In 3, the form leaves a lasting rearrangement of the film.", "r²SCAN": -0.06, "LAK": -0.07, "HSE06": -0.07}, {"member": "In:Ga:Zn = 5:1:3, cooled at 10 K/ps", "note": "Over 8 values, with a standard error of about 0.14. In 1, the form leaves a lasting rearrangement of the film.", "r²SCAN": 0.02, "LAK": 0.02, "HSE06": 0.02}, {"member": "In:Ga:Zn = 3:1:2, cooled at 10 K/ps", "note": "Over 8 values, with a standard error of about 0.07. In 3, the form leaves a lasting rearrangement of the film. In 1, the form lies over another that a wider search found at its site.", "r²SCAN": 0.12, "LAK": 0.12, "HSE06": 0.13}, {"member": "In:Ga:Zn = 4:2:3, cooled at 10 K/ps", "note": "Over 8 values, with a standard error of about 0.05.", "r²SCAN": -0.02, "LAK": -0.03, "HSE06": -0.03}, {"member": "In:Ga:Zn = 1:1:1, cooled at 10 K/ps", "note": "Over 8 values, with a standard error of about 0.06. In 4, the form leaves a lasting rearrangement of the film.", "r²SCAN": 0.04, "LAK": 0.04, "HSE06": 0.02}], "agreement": {"margin": 0.2, "all methods": {"on_each_member's_sign": {"agree": 0, "disagree": 0, "too_close_to_tell": 5}, "on_each_pair's_order": {"agree": 0, "disagree": 0, "too_close_to_tell": 10}}, "LAK against r²SCAN": {"on_each_member's_sign": {"agree": 0, "disagree": 0, "too_close_to_tell": 5}, "on_each_pair's_order": {"agree": 0, "disagree": 0, "too_close_to_tell": 10}, "mean_difference": -0.004, "mean_absolute_difference_as_percent_of_the_mean_size": null, "mean_absolute_difference_in_changes_between_members_as_percent_of_their_mean_size": null}, "HSE06 against r²SCAN": {"on_each_member's_sign": {"agree": 0, "disagree": 0, "too_close_to_tell": 5}, "on_each_pair's_order": {"agree": 0, "disagree": 0, "too_close_to_tell": 10}, "mean_difference": -0.006, "mean_absolute_difference_as_percent_of_the_mean_size": null, "mean_absolute_difference_in_changes_between_members_as_percent_of_their_mean_size": null}}}, {"quantity": "the mean over a film of the O 1s shift of a hydroxyl's O at charge +2, with the hole, in eV", "methods_and_checks": ["Plane-wave PAW DFT in VASP 6.6.1, with the potentials In_d, Ga_d_GW, Zn, O and H, at 450 eV, in a periodic amorphous cell of about 72 metal atoms, made self-consistent at the one k-point (¼, ¼, ¼). Each run begins with a rough one in PBEsol, which in a charged cell gives a BRMIX warning, as it starts from neutral atoms. Every run is a single point at a structure that r²SCAN relaxed in our DFT code, in a cell that a learned potential had quenched. A defect's structure is a minimum from a search about one site. It needn't be the lowest there, nor its charge the stable one. The cell has one defect for about 100 O, and a uniform background cancels any charge. Its O are matched to the perfect film's by the least movement, which also names any vacant site, and a distance from the defect is from the nearest of that site and its H. r²SCAN and LAK are meta-GGAs, and HSE06 is a screened hybrid. A shift is a core electron's binding energy, as XPS sees it, less its element's mean in the perfect cell. An initial-state shift has no hole, and is that of the depth of r²SCAN's 1s level, for the metals too. A shift with the hole comes from the cost in total energy of taking an electron from one atom's O 1s, In 3d, Ga 2p or Zn 2p shell and out of the cell, while the valence electrons relax, without spin, and the atoms and the other core electrons are held. That cost less the 1s level's depth is set against its mean over eight O, or two atoms of that metal, drawn at random from the perfect cell, and the difference is added to the initial-state shift. A defect's cell is aligned with the perfect one on the levels of the half of the atoms that lie furthest from the defect. The atoms described are any hydroxyl's O, the nearest metal to any H on metal and, where electrons are trapped, the nearby metal or pair of metals whose spheres gain most s electrons in r²SCAN. Beside an H, those must also match the metals that hold the electrons in our DFT code. If that leaves no O or no metal, the most changed one is added, which is that within 4 Å whose 1s level the defect moves most, up or down. In, Ga and Zn count as bonded to O within 2.65, 2.35 and 2.5 Å, and to H within 2.45, 2.2 and 2.25, and H to O within 1.3. An initial-state shift can have the wrong sign beside a defect: in our first 450 or so defects, r²SCAN's hole added 0.4 to 1.0 eV at a hydroxyl, and took 0.3 to 1.0 eV from a metal with trapped electrons, 0.2 ± 0.1 from a hydride's metal and 0.1 ± 0.2 from an O beside a vacancy. Beside a charged defect that was alone, with no free carriers, the shifts would be roughly 0.2 eV higher for each positive charge and lower for each negative one, which can be 100% of them, and that isn't added. The few drawn atoms leave the zero of the shifts with a hole unsure by about 0.04 eV, or 8% of a shift of 0.5 eV. In five defects' cells, a cutoff of 600 eV or four k-points moved r²SCAN's shifts by at most 0.01 eV, or 2% of their mean size. Between gases, such shifts were within about 5% of those of PySCF with all electrons, though each metal had only two or three gases. No larger cell was tried, and no second code has repeated a film. Against hydroxyls' measured O 1s shifts in eight crystalline hydroxides and oxyhydroxides, r²SCAN's were 14% (0.16 eV) off on average, mostly too small, which passes our bar of 25%. LAK's and HSE06's were 12% off. In amorphous InGaZnO₄, ZnGa₂O₄ and ZnAl₂O₄, seven separations of O 1s from a metal's line, less the same in that metal's own oxide, were 92% (0.23 eV) off in r²SCAN, which misses that bar, though the sources themselves scatter by 0.1 to 0.3 eV. The shifts of metal–metal bonds in GaSe and InSe had the right sign and were 33% too small, but are too few for a test. No shift at a vacancy or a hydride was checked. Sites with no such form, which can be most of them, give no value. Two sites that lead to one form count once, and a quantity is over those that have it in all its methods. The methods share their atoms, so they can agree on a difference that is only the sample's scatter."], "members": [{"member": "In:Ga:Zn = 2:0:1, cooled at 30 K/ps", "note": "Over 8 values, with a standard error of about 0.12. In 2, the form leaves a lasting rearrangement of the film.", "r²SCAN": 1.51, "LAK": 1.68, "HSE06": 1.52}, {"member": "In:Ga:Zn = 5:1:3, cooled at 10 K/ps", "note": "Over 6 values, with a standard error of about 0.12. In 1, the form leaves a lasting rearrangement of the film.", "r²SCAN": 1.4, "LAK": 1.54, "HSE06": 1.41}, {"member": "In:Ga:Zn = 3:1:2, cooled at 10 K/ps", "note": "Over 7 values, with a standard error of about 0.14. In 2, the form leaves a lasting rearrangement of the film.", "r²SCAN": 1.46, "LAK": 1.61, "HSE06": 1.48}, {"member": "In:Ga:Zn = 4:2:3, cooled at 10 K/ps", "note": "Over 6 values, with a standard error of about 0.13.", "r²SCAN": 1.64, "LAK": 1.8, "HSE06": 1.67}, {"member": "In:Ga:Zn = 1:1:1, cooled at 10 K/ps", "note": "Over 15 values, with a standard error of about 0.12. In 2, the form leaves a lasting rearrangement of the film. In 1, the form relaxes to another structure in HSE06.", "r²SCAN": 1.43, "LAK": 1.55, "HSE06": 1.44}, {"member": "In:Ga:Zn = 1:3:2, cooled at 10 K/ps", "note": "Over 8 values, with a standard error of about 0.20. In 1, the form leaves a lasting rearrangement of the film.", "r²SCAN": 1.54, "LAK": 1.67, "HSE06": 1.56}, {"member": "In:Ga:Zn = 0:2:1, cooled at 10 K/ps", "note": "Over 8 values, with a standard error of about 0.17. In 4, the form leaves a lasting rearrangement of the film.", "r²SCAN": 1.78, "LAK": 1.9, "HSE06": 1.82}], "agreement": {"margin": 0.28, "all methods": {"on_each_member's_sign": {"agree": 7, "disagree": 0}, "on_each_pair's_order": {"agree": 3, "disagree": 0, "too_close_to_tell": 18}}, "LAK against r²SCAN": {"on_each_member's_sign": {"agree": 7, "disagree": 0}, "on_each_pair's_order": {"agree": 3, "disagree": 0, "too_close_to_tell": 18}, "mean_difference": 0.141, "mean_absolute_difference_as_percent_of_the_mean_size": 9.2, "mean_absolute_difference_in_changes_between_members_as_percent_of_their_mean_size": null}, "HSE06 against r²SCAN": {"on_each_member's_sign": {"agree": 7, "disagree": 0}, "on_each_pair's_order": {"agree": 3, "disagree": 0, "too_close_to_tell": 18}, "mean_difference": 0.02, "mean_absolute_difference_as_percent_of_the_mean_size": 1.3, "mean_absolute_difference_in_changes_between_members_as_percent_of_their_mean_size": null}}}, {"quantity": "the mean over a film of the O 1s shift of the most changed O within 4 Å at charge 0, with the hole, in eV", "methods_and_checks": ["Plane-wave PAW DFT in VASP 6.6.1, with the potentials In_d, Ga_d_GW, Zn, O and H, at 450 eV, in a periodic amorphous cell of about 72 metal atoms, made self-consistent at the one k-point (¼, ¼, ¼). Each run begins with a rough one in PBEsol, which in a charged cell gives a BRMIX warning, as it starts from neutral atoms. Every run is a single point at a structure that r²SCAN relaxed in our DFT code, in a cell that a learned potential had quenched. A defect's structure is a minimum from a search about one site. It needn't be the lowest there, nor its charge the stable one. The cell has one defect for about 100 O, and a uniform background cancels any charge. Its O are matched to the perfect film's by the least movement, which also names any vacant site, and a distance from the defect is from the nearest of that site and its H. r²SCAN and LAK are meta-GGAs, and HSE06 is a screened hybrid. A shift is a core electron's binding energy, as XPS sees it, less its element's mean in the perfect cell. An initial-state shift has no hole, and is that of the depth of r²SCAN's 1s level, for the metals too. A shift with the hole comes from the cost in total energy of taking an electron from one atom's O 1s, In 3d, Ga 2p or Zn 2p shell and out of the cell, while the valence electrons relax, without spin, and the atoms and the other core electrons are held. That cost less the 1s level's depth is set against its mean over eight O, or two atoms of that metal, drawn at random from the perfect cell, and the difference is added to the initial-state shift. A defect's cell is aligned with the perfect one on the levels of the half of the atoms that lie furthest from the defect. The atoms described are any hydroxyl's O, the nearest metal to any H on metal and, where electrons are trapped, the nearby metal or pair of metals whose spheres gain most s electrons in r²SCAN. Beside an H, those must also match the metals that hold the electrons in our DFT code. If that leaves no O or no metal, the most changed one is added, which is that within 4 Å whose 1s level the defect moves most, up or down. In, Ga and Zn count as bonded to O within 2.65, 2.35 and 2.5 Å, and to H within 2.45, 2.2 and 2.25, and H to O within 1.3. An initial-state shift can have the wrong sign beside a defect: in our first 450 or so defects, r²SCAN's hole added 0.4 to 1.0 eV at a hydroxyl, and took 0.3 to 1.0 eV from a metal with trapped electrons, 0.2 ± 0.1 from a hydride's metal and 0.1 ± 0.2 from an O beside a vacancy. Beside a charged defect that was alone, with no free carriers, the shifts would be roughly 0.2 eV higher for each positive charge and lower for each negative one, which can be 100% of them, and that isn't added. The few drawn atoms leave the zero of the shifts with a hole unsure by about 0.04 eV, or 8% of a shift of 0.5 eV. In five defects' cells, a cutoff of 600 eV or four k-points moved r²SCAN's shifts by at most 0.01 eV, or 2% of their mean size. Between gases, such shifts were within about 5% of those of PySCF with all electrons, though each metal had only two or three gases. No larger cell was tried, and no second code has repeated a film. Against hydroxyls' measured O 1s shifts in eight crystalline hydroxides and oxyhydroxides, r²SCAN's were 14% (0.16 eV) off on average, mostly too small, which passes our bar of 25%. LAK's and HSE06's were 12% off. In amorphous InGaZnO₄, ZnGa₂O₄ and ZnAl₂O₄, seven separations of O 1s from a metal's line, less the same in that metal's own oxide, were 92% (0.23 eV) off in r²SCAN, which misses that bar, though the sources themselves scatter by 0.1 to 0.3 eV. The shifts of metal–metal bonds in GaSe and InSe had the right sign and were 33% too small, but are too few for a test. No shift at a vacancy or a hydride was checked. Sites with no such form, which can be most of them, give no value. Two sites that lead to one form count once, and a quantity is over those that have it in all its methods. The methods share their atoms, so they can agree on a difference that is only the sample's scatter."], "members": [{"member": "In:Ga:Zn = 2:0:1, cooled at 30 K/ps", "note": "Over 8 values, with a standard error of about 0.14. In 1, the form relaxes to another structure in HSE06. In 2, the form leaves a lasting rearrangement of the film.", "r²SCAN": -0.26, "LAK": -0.27, "HSE06": -0.28}, {"member": "In:Ga:Zn = 5:1:3, cooled at 10 K/ps", "note": "Over 6 values, with a standard error of about 0.23. In 1, the form leaves a lasting rearrangement of the film.", "r²SCAN": -0.16, "LAK": -0.17, "HSE06": -0.16}, {"member": "In:Ga:Zn = 3:1:2, cooled at 10 K/ps", "note": "Over 8 values, with a standard error of about 0.14. In 3, the form leaves a lasting rearrangement of the film. In 1, the form lies over another that a wider search found at its site.", "r²SCAN": -0.09, "LAK": -0.1, "HSE06": -0.11}, {"member": "In:Ga:Zn = 4:2:3, cooled at 10 K/ps", "note": "Over 6 values, with a standard error of about 0.13.", "r²SCAN": -0.45, "LAK": -0.46, "HSE06": -0.46}, {"member": "In:Ga:Zn = 1:1:1, cooled at 10 K/ps", "note": "Over 15 values, with a standard error of about 0.15. In 6, the form leaves a lasting rearrangement of the film. In 1, the form relaxes to another structure in HSE06.", "r²SCAN": -0.14, "LAK": -0.14, "HSE06": -0.15}, {"member": "In:Ga:Zn = 1:3:2, cooled at 10 K/ps", "note": "Over 8 values, with a standard error of about 0.16. In 1, the form leaves a lasting rearrangement of the film. In 1, the form relaxes to another structure in HSE06.", "r²SCAN": -0.27, "LAK": -0.28, "HSE06": -0.28}, {"member": "In:Ga:Zn = 0:2:1, cooled at 10 K/ps", "note": "Over 8 values, with a standard error of about 0.11.", "r²SCAN": 0.08, "LAK": 0.08, "HSE06": 0.08}], "agreement": {"margin": 0.33, "all methods": {"on_each_member's_sign": {"agree": 1, "disagree": 0, "too_close_to_tell": 6}, "on_each_pair's_order": {"agree": 4, "disagree": 0, "too_close_to_tell": 17}}, "LAK against r²SCAN": {"on_each_member's_sign": {"agree": 1, "disagree": 0, "too_close_to_tell": 6}, "on_each_pair's_order": {"agree": 4, "disagree": 0, "too_close_to_tell": 17}, "mean_difference": -0.00714, "mean_absolute_difference_as_percent_of_the_mean_size": null, "mean_absolute_difference_in_changes_between_members_as_percent_of_their_mean_size": null}, "HSE06 against r²SCAN": {"on_each_member's_sign": {"agree": 1, "disagree": 0, "too_close_to_tell": 6}, "on_each_pair's_order": {"agree": 4, "disagree": 0, "too_close_to_tell": 17}, "mean_difference": -0.01, "mean_absolute_difference_as_percent_of_the_mean_size": null, "mean_absolute_difference_in_changes_between_members_as_percent_of_their_mean_size": null}}}, {"quantity": "the mean over a film of the Zn 2p shift of the nearest metal to an H on metal at charge 0, with the hole, in eV", "methods_and_checks": ["Plane-wave PAW DFT in VASP 6.6.1, with the potentials In_d, Ga_d_GW, Zn, O and H, at 450 eV, in a periodic amorphous cell of about 72 metal atoms, made self-consistent at the one k-point (¼, ¼, ¼). Each run begins with a rough one in PBEsol, which in a charged cell gives a BRMIX warning, as it starts from neutral atoms. Every run is a single point at a structure that r²SCAN relaxed in our DFT code, in a cell that a learned potential had quenched. A defect's structure is a minimum from a search about one site. It needn't be the lowest there, nor its charge the stable one. The cell has one defect for about 100 O, and a uniform background cancels any charge. Its O are matched to the perfect film's by the least movement, which also names any vacant site, and a distance from the defect is from the nearest of that site and its H. r²SCAN and LAK are meta-GGAs, and HSE06 is a screened hybrid. A shift is a core electron's binding energy, as XPS sees it, less its element's mean in the perfect cell. An initial-state shift has no hole, and is that of the depth of r²SCAN's 1s level, for the metals too. A shift with the hole comes from the cost in total energy of taking an electron from one atom's O 1s, In 3d, Ga 2p or Zn 2p shell and out of the cell, while the valence electrons relax, without spin, and the atoms and the other core electrons are held. That cost less the 1s level's depth is set against its mean over eight O, or two atoms of that metal, drawn at random from the perfect cell, and the difference is added to the initial-state shift. A defect's cell is aligned with the perfect one on the levels of the half of the atoms that lie furthest from the defect. The atoms described are any hydroxyl's O, the nearest metal to any H on metal and, where electrons are trapped, the nearby metal or pair of metals whose spheres gain most s electrons in r²SCAN. Beside an H, those must also match the metals that hold the electrons in our DFT code. If that leaves no O or no metal, the most changed one is added, which is that within 4 Å whose 1s level the defect moves most, up or down. In, Ga and Zn count as bonded to O within 2.65, 2.35 and 2.5 Å, and to H within 2.45, 2.2 and 2.25, and H to O within 1.3. An initial-state shift can have the wrong sign beside a defect: in our first 450 or so defects, r²SCAN's hole added 0.4 to 1.0 eV at a hydroxyl, and took 0.3 to 1.0 eV from a metal with trapped electrons, 0.2 ± 0.1 from a hydride's metal and 0.1 ± 0.2 from an O beside a vacancy. Beside a charged defect that was alone, with no free carriers, the shifts would be roughly 0.2 eV higher for each positive charge and lower for each negative one, which can be 100% of them, and that isn't added. The few drawn atoms leave the zero of the shifts with a hole unsure by about 0.04 eV, or 8% of a shift of 0.5 eV. In five defects' cells, a cutoff of 600 eV or four k-points moved r²SCAN's shifts by at most 0.01 eV, or 2% of their mean size. Between gases, such shifts were within about 5% of those of PySCF with all electrons, though each metal had only two or three gases. No larger cell was tried, and no second code has repeated a film. Against hydroxyls' measured O 1s shifts in eight crystalline hydroxides and oxyhydroxides, r²SCAN's were 14% (0.16 eV) off on average, mostly too small, which passes our bar of 25%. LAK's and HSE06's were 12% off. In amorphous InGaZnO₄, ZnGa₂O₄ and ZnAl₂O₄, seven separations of O 1s from a metal's line, less the same in that metal's own oxide, were 92% (0.23 eV) off in r²SCAN, which misses that bar, though the sources themselves scatter by 0.1 to 0.3 eV. The shifts of metal–metal bonds in GaSe and InSe had the right sign and were 33% too small, but are too few for a test. No shift at a vacancy or a hydride was checked. Sites with no such form, which can be most of them, give no value. Two sites that lead to one form count once, and a quantity is over those that have it in all its methods. The methods share their atoms, so they can agree on a difference that is only the sample's scatter."], "members": [{"member": "In:Ga:Zn = 2:0:1, cooled at 30 K/ps", "note": "Over 4 values, with a standard error of about 0.06. In 1, the form leaves a lasting rearrangement of the film.", "r²SCAN": 0.17, "LAK": 0.14, "HSE06": 0.17}, {"member": "In:Ga:Zn = 3:1:2, cooled at 10 K/ps", "note": "Over 5 values, with a standard error of about 0.14. In 1, the form leaves a lasting rearrangement of the film. In 1, the form lies over another that a wider search found at its site.", "r²SCAN": 0.01, "LAK": -0.01, "HSE06": 0.0}, {"member": "In:Ga:Zn = 1:1:1, cooled at 10 K/ps", "note": "Over 14 values, with a standard error of about 0.08. In 5, the form leaves a lasting rearrangement of the film. In 2, the form relaxes to another structure in HSE06.", "r²SCAN": 0.16, "LAK": 0.14, "HSE06": 0.15}, {"member": "In:Ga:Zn = 1:3:2, cooled at 10 K/ps", "note": "Over 4 values, with a standard error of about 0.15.", "r²SCAN": 0.27, "LAK": 0.23, "HSE06": 0.26}], "agreement": {"margin": 0.22, "all methods": {"on_each_member's_sign": {"agree": 1, "disagree": 0, "too_close_to_tell": 3}, "on_each_pair's_order": {"agree": 1, "disagree": 0, "too_close_to_tell": 5}}, "LAK against r²SCAN": {"on_each_member's_sign": {"agree": 1, "disagree": 0, "too_close_to_tell": 3}, "on_each_pair's_order": {"agree": 1, "disagree": 0, "too_close_to_tell": 5}, "mean_difference": -0.0275, "mean_absolute_difference_as_percent_of_the_mean_size": null, "mean_absolute_difference_in_changes_between_members_as_percent_of_their_mean_size": null}, "HSE06 against r²SCAN": {"on_each_member's_sign": {"agree": 1, "disagree": 0, "too_close_to_tell": 3}, "on_each_pair's_order": {"agree": 1, "disagree": 0, "too_close_to_tell": 5}, "mean_difference": -0.0075, "mean_absolute_difference_as_percent_of_the_mean_size": null, "mean_absolute_difference_in_changes_between_members_as_percent_of_their_mean_size": null}}}, {"quantity": "the mean over a film of the change from the perfect film in the mean initial-state shift of the O other than a hydroxyl's within 4 Å of the defect at charge +2, in eV", "methods_and_checks": ["Plane-wave PAW DFT in VASP 6.6.1, with the potentials In_d, Ga_d_GW, Zn, O and H, at 450 eV, in a periodic amorphous cell of about 72 metal atoms, made self-consistent at the one k-point (¼, ¼, ¼). Each run begins with a rough one in PBEsol, which in a charged cell gives a BRMIX warning, as it starts from neutral atoms. Every run is a single point at a structure that r²SCAN relaxed in our DFT code, in a cell that a learned potential had quenched. A defect's structure is a minimum from a search about one site. It needn't be the lowest there, nor its charge the stable one. The cell has one defect for about 100 O, and a uniform background cancels any charge. Its O are matched to the perfect film's by the least movement, which also names any vacant site, and a distance from the defect is from the nearest of that site and its H. r²SCAN and LAK are meta-GGAs, and HSE06 is a screened hybrid. A shift is a core electron's binding energy, as XPS sees it, less its element's mean in the perfect cell. An initial-state shift has no hole, and is that of the depth of r²SCAN's 1s level, for the metals too. A shift with the hole comes from the cost in total energy of taking an electron from one atom's O 1s, In 3d, Ga 2p or Zn 2p shell and out of the cell, while the valence electrons relax, without spin, and the atoms and the other core electrons are held. That cost less the 1s level's depth is set against its mean over eight O, or two atoms of that metal, drawn at random from the perfect cell, and the difference is added to the initial-state shift. A defect's cell is aligned with the perfect one on the levels of the half of the atoms that lie furthest from the defect. The atoms described are any hydroxyl's O, the nearest metal to any H on metal and, where electrons are trapped, the nearby metal or pair of metals whose spheres gain most s electrons in r²SCAN. Beside an H, those must also match the metals that hold the electrons in our DFT code. If that leaves no O or no metal, the most changed one is added, which is that within 4 Å whose 1s level the defect moves most, up or down. In, Ga and Zn count as bonded to O within 2.65, 2.35 and 2.5 Å, and to H within 2.45, 2.2 and 2.25, and H to O within 1.3. An initial-state shift can have the wrong sign beside a defect: in our first 450 or so defects, r²SCAN's hole added 0.4 to 1.0 eV at a hydroxyl, and took 0.3 to 1.0 eV from a metal with trapped electrons, 0.2 ± 0.1 from a hydride's metal and 0.1 ± 0.2 from an O beside a vacancy. Beside a charged defect that was alone, with no free carriers, the shifts would be roughly 0.2 eV higher for each positive charge and lower for each negative one, which can be 100% of them, and that isn't added. The few drawn atoms leave the zero of the shifts with a hole unsure by about 0.04 eV, or 8% of a shift of 0.5 eV. In five defects' cells, a cutoff of 600 eV or four k-points moved r²SCAN's shifts by at most 0.01 eV, or 2% of their mean size. Between gases, such shifts were within about 5% of those of PySCF with all electrons, though each metal had only two or three gases. No larger cell was tried, and no second code has repeated a film. Against hydroxyls' measured O 1s shifts in eight crystalline hydroxides and oxyhydroxides, r²SCAN's were 14% (0.16 eV) off on average, mostly too small, which passes our bar of 25%. LAK's and HSE06's were 12% off. In amorphous InGaZnO₄, ZnGa₂O₄ and ZnAl₂O₄, seven separations of O 1s from a metal's line, less the same in that metal's own oxide, were 92% (0.23 eV) off in r²SCAN, which misses that bar, though the sources themselves scatter by 0.1 to 0.3 eV. The shifts of metal–metal bonds in GaSe and InSe had the right sign and were 33% too small, but are too few for a test. No shift at a vacancy or a hydride was checked. Sites with no such form, which can be most of them, give no value. Two sites that lead to one form count once, and a quantity is over those that have it in all its methods. The methods share their atoms, so they can agree on a difference that is only the sample's scatter."], "members": [{"member": "In:Ga:Zn = 2:0:1, cooled at 30 K/ps", "note": "Over 8 values, with a standard error of about 0.02. In 2, the form leaves a lasting rearrangement of the film.", "r²SCAN": 0.14}, {"member": "In:Ga:Zn = 5:1:3, cooled at 10 K/ps", "note": "Over 6 values, with a standard error of about 0.02. In 1, the form leaves a lasting rearrangement of the film.", "r²SCAN": 0.15}, {"member": "In:Ga:Zn = 3:1:2, cooled at 10 K/ps", "note": "Over 7 values, with a standard error of about 0.03. In 2, the form leaves a lasting rearrangement of the film.", "r²SCAN": 0.13}, {"member": "In:Ga:Zn = 4:2:3, cooled at 10 K/ps", "note": "Over 6 values, with a standard error of about 0.03.", "r²SCAN": 0.21}, {"member": "In:Ga:Zn = 1:1:1, cooled at 10 K/ps", "note": "Over 15 values, with a standard error of about 0.02. In 2, the form leaves a lasting rearrangement of the film. In 1, the form relaxes to another structure in HSE06.", "r²SCAN": 0.14}, {"member": "In:Ga:Zn = 1:3:2, cooled at 10 K/ps", "note": "Over 8 values, with a standard error of about 0.04. In 1, the form leaves a lasting rearrangement of the film.", "r²SCAN": 0.19}, {"member": "In:Ga:Zn = 0:2:1, cooled at 10 K/ps", "note": "Over 8 values, with a standard error of about 0.04. In 4, the form leaves a lasting rearrangement of the film.", "r²SCAN": 0.15}]}, {"quantity": "the mean over a film of the change from the perfect film in the mean initial-state shift of the O within 4 Å of the defect at charge 0, in eV", "methods_and_checks": ["Plane-wave PAW DFT in VASP 6.6.1, with the potentials In_d, Ga_d_GW, Zn, O and H, at 450 eV, in a periodic amorphous cell of about 72 metal atoms, made self-consistent at the one k-point (¼, ¼, ¼). Each run begins with a rough one in PBEsol, which in a charged cell gives a BRMIX warning, as it starts from neutral atoms. Every run is a single point at a structure that r²SCAN relaxed in our DFT code, in a cell that a learned potential had quenched. A defect's structure is a minimum from a search about one site. It needn't be the lowest there, nor its charge the stable one. The cell has one defect for about 100 O, and a uniform background cancels any charge. Its O are matched to the perfect film's by the least movement, which also names any vacant site, and a distance from the defect is from the nearest of that site and its H. r²SCAN and LAK are meta-GGAs, and HSE06 is a screened hybrid. A shift is a core electron's binding energy, as XPS sees it, less its element's mean in the perfect cell. An initial-state shift has no hole, and is that of the depth of r²SCAN's 1s level, for the metals too. A shift with the hole comes from the cost in total energy of taking an electron from one atom's O 1s, In 3d, Ga 2p or Zn 2p shell and out of the cell, while the valence electrons relax, without spin, and the atoms and the other core electrons are held. That cost less the 1s level's depth is set against its mean over eight O, or two atoms of that metal, drawn at random from the perfect cell, and the difference is added to the initial-state shift. A defect's cell is aligned with the perfect one on the levels of the half of the atoms that lie furthest from the defect. The atoms described are any hydroxyl's O, the nearest metal to any H on metal and, where electrons are trapped, the nearby metal or pair of metals whose spheres gain most s electrons in r²SCAN. Beside an H, those must also match the metals that hold the electrons in our DFT code. If that leaves no O or no metal, the most changed one is added, which is that within 4 Å whose 1s level the defect moves most, up or down. In, Ga and Zn count as bonded to O within 2.65, 2.35 and 2.5 Å, and to H within 2.45, 2.2 and 2.25, and H to O within 1.3. An initial-state shift can have the wrong sign beside a defect: in our first 450 or so defects, r²SCAN's hole added 0.4 to 1.0 eV at a hydroxyl, and took 0.3 to 1.0 eV from a metal with trapped electrons, 0.2 ± 0.1 from a hydride's metal and 0.1 ± 0.2 from an O beside a vacancy. Beside a charged defect that was alone, with no free carriers, the shifts would be roughly 0.2 eV higher for each positive charge and lower for each negative one, which can be 100% of them, and that isn't added. The few drawn atoms leave the zero of the shifts with a hole unsure by about 0.04 eV, or 8% of a shift of 0.5 eV. In five defects' cells, a cutoff of 600 eV or four k-points moved r²SCAN's shifts by at most 0.01 eV, or 2% of their mean size. Between gases, such shifts were within about 5% of those of PySCF with all electrons, though each metal had only two or three gases. No larger cell was tried, and no second code has repeated a film. Against hydroxyls' measured O 1s shifts in eight crystalline hydroxides and oxyhydroxides, r²SCAN's were 14% (0.16 eV) off on average, mostly too small, which passes our bar of 25%. LAK's and HSE06's were 12% off. In amorphous InGaZnO₄, ZnGa₂O₄ and ZnAl₂O₄, seven separations of O 1s from a metal's line, less the same in that metal's own oxide, were 92% (0.23 eV) off in r²SCAN, which misses that bar, though the sources themselves scatter by 0.1 to 0.3 eV. The shifts of metal–metal bonds in GaSe and InSe had the right sign and were 33% too small, but are too few for a test. No shift at a vacancy or a hydride was checked. Sites with no such form, which can be most of them, give no value. Two sites that lead to one form count once, and a quantity is over those that have it in all its methods. The methods share their atoms, so they can agree on a difference that is only the sample's scatter."], "members": [{"member": "In:Ga:Zn = 2:0:1, cooled at 30 K/ps", "note": "Over 8 values, with a standard error of about 0.04. In 1, the form relaxes to another structure in HSE06. In 2, the form leaves a lasting rearrangement of the film.", "r²SCAN": 0.0}, {"member": "In:Ga:Zn = 5:1:3, cooled at 10 K/ps", "note": "Over 6 values, with a standard error of about 0.05. In 1, the form leaves a lasting rearrangement of the film.", "r²SCAN": 0.01}, {"member": "In:Ga:Zn = 3:1:2, cooled at 10 K/ps", "note": "Over 8 values, with a standard error of about 0.05. In 3, the form leaves a lasting rearrangement of the film. In 1, the form lies over another that a wider search found at its site.", "r²SCAN": 0.0}, {"member": "In:Ga:Zn = 4:2:3, cooled at 10 K/ps", "note": "Over 6 values, with a standard error of about 0.04.", "r²SCAN": 0.0}, {"member": "In:Ga:Zn = 1:1:1, cooled at 10 K/ps", "note": "Over 15 values, with a standard error of about 0.02. In 6, the form leaves a lasting rearrangement of the film. In 1, the form relaxes to another structure in HSE06.", "r²SCAN": 0.0}, {"member": "In:Ga:Zn = 1:3:2, cooled at 10 K/ps", "note": "Over 8 values, with a standard error of about 0.03. In 1, the form leaves a lasting rearrangement of the film. In 1, the form relaxes to another structure in HSE06.", "r²SCAN": 0.03}, {"member": "In:Ga:Zn = 0:2:1, cooled at 10 K/ps", "note": "Over 8 values, with a standard error of about 0.04.", "r²SCAN": 0.03}]}, {"quantity": "the mean over a film of the change from the perfect film in the number of the cell's O other than a hydroxyl's with an initial-state shift of over +0.8 eV at charge +2", "methods_and_checks": ["Plane-wave PAW DFT in VASP 6.6.1, with the potentials In_d, Ga_d_GW, Zn, O and H, at 450 eV, in a periodic amorphous cell of about 72 metal atoms, made self-consistent at the one k-point (¼, ¼, ¼). Each run begins with a rough one in PBEsol, which in a charged cell gives a BRMIX warning, as it starts from neutral atoms. Every run is a single point at a structure that r²SCAN relaxed in our DFT code, in a cell that a learned potential had quenched. A defect's structure is a minimum from a search about one site. It needn't be the lowest there, nor its charge the stable one. The cell has one defect for about 100 O, and a uniform background cancels any charge. Its O are matched to the perfect film's by the least movement, which also names any vacant site, and a distance from the defect is from the nearest of that site and its H. r²SCAN and LAK are meta-GGAs, and HSE06 is a screened hybrid. A shift is a core electron's binding energy, as XPS sees it, less its element's mean in the perfect cell. An initial-state shift has no hole, and is that of the depth of r²SCAN's 1s level, for the metals too. A shift with the hole comes from the cost in total energy of taking an electron from one atom's O 1s, In 3d, Ga 2p or Zn 2p shell and out of the cell, while the valence electrons relax, without spin, and the atoms and the other core electrons are held. That cost less the 1s level's depth is set against its mean over eight O, or two atoms of that metal, drawn at random from the perfect cell, and the difference is added to the initial-state shift. A defect's cell is aligned with the perfect one on the levels of the half of the atoms that lie furthest from the defect. The atoms described are any hydroxyl's O, the nearest metal to any H on metal and, where electrons are trapped, the nearby metal or pair of metals whose spheres gain most s electrons in r²SCAN. Beside an H, those must also match the metals that hold the electrons in our DFT code. If that leaves no O or no metal, the most changed one is added, which is that within 4 Å whose 1s level the defect moves most, up or down. In, Ga and Zn count as bonded to O within 2.65, 2.35 and 2.5 Å, and to H within 2.45, 2.2 and 2.25, and H to O within 1.3. An initial-state shift can have the wrong sign beside a defect: in our first 450 or so defects, r²SCAN's hole added 0.4 to 1.0 eV at a hydroxyl, and took 0.3 to 1.0 eV from a metal with trapped electrons, 0.2 ± 0.1 from a hydride's metal and 0.1 ± 0.2 from an O beside a vacancy. Beside a charged defect that was alone, with no free carriers, the shifts would be roughly 0.2 eV higher for each positive charge and lower for each negative one, which can be 100% of them, and that isn't added. The few drawn atoms leave the zero of the shifts with a hole unsure by about 0.04 eV, or 8% of a shift of 0.5 eV. In five defects' cells, a cutoff of 600 eV or four k-points moved r²SCAN's shifts by at most 0.01 eV, or 2% of their mean size. Between gases, such shifts were within about 5% of those of PySCF with all electrons, though each metal had only two or three gases. No larger cell was tried, and no second code has repeated a film. Against hydroxyls' measured O 1s shifts in eight crystalline hydroxides and oxyhydroxides, r²SCAN's were 14% (0.16 eV) off on average, mostly too small, which passes our bar of 25%. LAK's and HSE06's were 12% off. In amorphous InGaZnO₄, ZnGa₂O₄ and ZnAl₂O₄, seven separations of O 1s from a metal's line, less the same in that metal's own oxide, were 92% (0.23 eV) off in r²SCAN, which misses that bar, though the sources themselves scatter by 0.1 to 0.3 eV. The shifts of metal–metal bonds in GaSe and InSe had the right sign and were 33% too small, but are too few for a test. No shift at a vacancy or a hydride was checked. Sites with no such form, which can be most of them, give no value. Two sites that lead to one form count once, and a quantity is over those that have it in all its methods. The methods share their atoms, so they can agree on a difference that is only the sample's scatter."], "members": [{"member": "In:Ga:Zn = 2:0:1, cooled at 30 K/ps", "note": "Over 8 values, with a standard error of about 0.26. In 2, the form leaves a lasting rearrangement of the film.", "r²SCAN": 0.38}, {"member": "In:Ga:Zn = 5:1:3, cooled at 10 K/ps", "note": "Over 6 values, with a standard error of about 0.17. In 1, the form leaves a lasting rearrangement of the film.", "r²SCAN": 0.17}, {"member": "In:Ga:Zn = 3:1:2, cooled at 10 K/ps", "note": "Over 7 values, with a standard error of about 0.48. In 2, the form leaves a lasting rearrangement of the film.", "r²SCAN": 0.43}, {"member": "In:Ga:Zn = 4:2:3, cooled at 10 K/ps", "note": "Over 6 values, with a standard error of about 0.56.", "r²SCAN": 0.33}, {"member": "In:Ga:Zn = 1:1:1, cooled at 10 K/ps", "note": "Over 15 values, with a standard error of about 0.50. In 2, the form leaves a lasting rearrangement of the film. In 1, the form relaxes to another structure in HSE06.", "r²SCAN": 1.33}, {"member": "In:Ga:Zn = 1:3:2, cooled at 10 K/ps", "note": "Over 8 values, with a standard error of about 0.60. In 1, the form leaves a lasting rearrangement of the film.", "r²SCAN": 1.38}, {"member": "In:Ga:Zn = 0:2:1, cooled at 10 K/ps", "note": "Over 8 values, with a standard error of about 0.86. In 4, the form leaves a lasting rearrangement of the film.", "r²SCAN": 1.88}]}, {"quantity": "the mean over a film of the change from the perfect film in the number of the cell's O with an initial-state shift of over +0.8 eV at charge 0", "methods_and_checks": ["Plane-wave PAW DFT in VASP 6.6.1, with the potentials In_d, Ga_d_GW, Zn, O and H, at 450 eV, in a periodic amorphous cell of about 72 metal atoms, made self-consistent at the one k-point (¼, ¼, ¼). Each run begins with a rough one in PBEsol, which in a charged cell gives a BRMIX warning, as it starts from neutral atoms. Every run is a single point at a structure that r²SCAN relaxed in our DFT code, in a cell that a learned potential had quenched. A defect's structure is a minimum from a search about one site. It needn't be the lowest there, nor its charge the stable one. The cell has one defect for about 100 O, and a uniform background cancels any charge. Its O are matched to the perfect film's by the least movement, which also names any vacant site, and a distance from the defect is from the nearest of that site and its H. r²SCAN and LAK are meta-GGAs, and HSE06 is a screened hybrid. A shift is a core electron's binding energy, as XPS sees it, less its element's mean in the perfect cell. An initial-state shift has no hole, and is that of the depth of r²SCAN's 1s level, for the metals too. A shift with the hole comes from the cost in total energy of taking an electron from one atom's O 1s, In 3d, Ga 2p or Zn 2p shell and out of the cell, while the valence electrons relax, without spin, and the atoms and the other core electrons are held. That cost less the 1s level's depth is set against its mean over eight O, or two atoms of that metal, drawn at random from the perfect cell, and the difference is added to the initial-state shift. A defect's cell is aligned with the perfect one on the levels of the half of the atoms that lie furthest from the defect. The atoms described are any hydroxyl's O, the nearest metal to any H on metal and, where electrons are trapped, the nearby metal or pair of metals whose spheres gain most s electrons in r²SCAN. Beside an H, those must also match the metals that hold the electrons in our DFT code. If that leaves no O or no metal, the most changed one is added, which is that within 4 Å whose 1s level the defect moves most, up or down. In, Ga and Zn count as bonded to O within 2.65, 2.35 and 2.5 Å, and to H within 2.45, 2.2 and 2.25, and H to O within 1.3. An initial-state shift can have the wrong sign beside a defect: in our first 450 or so defects, r²SCAN's hole added 0.4 to 1.0 eV at a hydroxyl, and took 0.3 to 1.0 eV from a metal with trapped electrons, 0.2 ± 0.1 from a hydride's metal and 0.1 ± 0.2 from an O beside a vacancy. Beside a charged defect that was alone, with no free carriers, the shifts would be roughly 0.2 eV higher for each positive charge and lower for each negative one, which can be 100% of them, and that isn't added. The few drawn atoms leave the zero of the shifts with a hole unsure by about 0.04 eV, or 8% of a shift of 0.5 eV. In five defects' cells, a cutoff of 600 eV or four k-points moved r²SCAN's shifts by at most 0.01 eV, or 2% of their mean size. Between gases, such shifts were within about 5% of those of PySCF with all electrons, though each metal had only two or three gases. No larger cell was tried, and no second code has repeated a film. Against hydroxyls' measured O 1s shifts in eight crystalline hydroxides and oxyhydroxides, r²SCAN's were 14% (0.16 eV) off on average, mostly too small, which passes our bar of 25%. LAK's and HSE06's were 12% off. In amorphous InGaZnO₄, ZnGa₂O₄ and ZnAl₂O₄, seven separations of O 1s from a metal's line, less the same in that metal's own oxide, were 92% (0.23 eV) off in r²SCAN, which misses that bar, though the sources themselves scatter by 0.1 to 0.3 eV. The shifts of metal–metal bonds in GaSe and InSe had the right sign and were 33% too small, but are too few for a test. No shift at a vacancy or a hydride was checked. Sites with no such form, which can be most of them, give no value. Two sites that lead to one form count once, and a quantity is over those that have it in all its methods. The methods share their atoms, so they can agree on a difference that is only the sample's scatter."], "members": [{"member": "In:Ga:Zn = 2:0:1, cooled at 30 K/ps", "note": "Over 8 values, with a standard error of about 0.19. In 1, the form relaxes to another structure in HSE06. In 2, the form leaves a lasting rearrangement of the film.", "r²SCAN": 0.0}, {"member": "In:Ga:Zn = 5:1:3, cooled at 10 K/ps", "note": "Over 6 values, with a standard error of about 0.33. In 1, the form leaves a lasting rearrangement of the film.", "r²SCAN": -0.33}, {"member": "In:Ga:Zn = 3:1:2, cooled at 10 K/ps", "note": "Over 8 values, with a standard error of about 0.33. In 3, the form leaves a lasting rearrangement of the film. In 1, the form lies over another that a wider search found at its site.", "r²SCAN": -0.5}, {"member": "In:Ga:Zn = 4:2:3, cooled at 10 K/ps", "note": "Over 6 values, with a standard error of about 0.49.", "r²SCAN": -0.67}, {"member": "In:Ga:Zn = 1:1:1, cooled at 10 K/ps", "note": "Over 15 values, with a standard error of about 0.19. In 6, the form leaves a lasting rearrangement of the film. In 1, the form relaxes to another structure in HSE06.", "r²SCAN": 0.33}, {"member": "In:Ga:Zn = 1:3:2, cooled at 10 K/ps", "note": "Over 8 values, with a standard error of about 0.23. In 1, the form leaves a lasting rearrangement of the film. In 1, the form relaxes to another structure in HSE06.", "r²SCAN": -0.12}, {"member": "In:Ga:Zn = 0:2:1, cooled at 10 K/ps", "note": "Over 8 values, with a standard error of about 0.60.", "r²SCAN": -0.62}]}, {"quantity": "the mean over a film of the Ga 2p shift of the nearest metal to an H on metal at charge +2, with the hole, in eV", "methods_and_checks": ["Plane-wave PAW DFT in VASP 6.6.1, with the potentials In_d, Ga_d_GW, Zn, O and H, at 450 eV, in a periodic amorphous cell of about 72 metal atoms, made self-consistent at the one k-point (¼, ¼, ¼). Each run begins with a rough one in PBEsol, which in a charged cell gives a BRMIX warning, as it starts from neutral atoms. Every run is a single point at a structure that r²SCAN relaxed in our DFT code, in a cell that a learned potential had quenched. A defect's structure is a minimum from a search about one site. It needn't be the lowest there, nor its charge the stable one. The cell has one defect for about 100 O, and a uniform background cancels any charge. Its O are matched to the perfect film's by the least movement, which also names any vacant site, and a distance from the defect is from the nearest of that site and its H. r²SCAN and LAK are meta-GGAs, and HSE06 is a screened hybrid. A shift is a core electron's binding energy, as XPS sees it, less its element's mean in the perfect cell. An initial-state shift has no hole, and is that of the depth of r²SCAN's 1s level, for the metals too. A shift with the hole comes from the cost in total energy of taking an electron from one atom's O 1s, In 3d, Ga 2p or Zn 2p shell and out of the cell, while the valence electrons relax, without spin, and the atoms and the other core electrons are held. That cost less the 1s level's depth is set against its mean over eight O, or two atoms of that metal, drawn at random from the perfect cell, and the difference is added to the initial-state shift. A defect's cell is aligned with the perfect one on the levels of the half of the atoms that lie furthest from the defect. The atoms described are any hydroxyl's O, the nearest metal to any H on metal and, where electrons are trapped, the nearby metal or pair of metals whose spheres gain most s electrons in r²SCAN. Beside an H, those must also match the metals that hold the electrons in our DFT code. If that leaves no O or no metal, the most changed one is added, which is that within 4 Å whose 1s level the defect moves most, up or down. In, Ga and Zn count as bonded to O within 2.65, 2.35 and 2.5 Å, and to H within 2.45, 2.2 and 2.25, and H to O within 1.3. An initial-state shift can have the wrong sign beside a defect: in our first 450 or so defects, r²SCAN's hole added 0.4 to 1.0 eV at a hydroxyl, and took 0.3 to 1.0 eV from a metal with trapped electrons, 0.2 ± 0.1 from a hydride's metal and 0.1 ± 0.2 from an O beside a vacancy. Beside a charged defect that was alone, with no free carriers, the shifts would be roughly 0.2 eV higher for each positive charge and lower for each negative one, which can be 100% of them, and that isn't added. The few drawn atoms leave the zero of the shifts with a hole unsure by about 0.04 eV, or 8% of a shift of 0.5 eV. In five defects' cells, a cutoff of 600 eV or four k-points moved r²SCAN's shifts by at most 0.01 eV, or 2% of their mean size. Between gases, such shifts were within about 5% of those of PySCF with all electrons, though each metal had only two or three gases. No larger cell was tried, and no second code has repeated a film. Against hydroxyls' measured O 1s shifts in eight crystalline hydroxides and oxyhydroxides, r²SCAN's were 14% (0.16 eV) off on average, mostly too small, which passes our bar of 25%. LAK's and HSE06's were 12% off. In amorphous InGaZnO₄, ZnGa₂O₄ and ZnAl₂O₄, seven separations of O 1s from a metal's line, less the same in that metal's own oxide, were 92% (0.23 eV) off in r²SCAN, which misses that bar, though the sources themselves scatter by 0.1 to 0.3 eV. The shifts of metal–metal bonds in GaSe and InSe had the right sign and were 33% too small, but are too few for a test. No shift at a vacancy or a hydride was checked. Sites with no such form, which can be most of them, give no value. Two sites that lead to one form count once, and a quantity is over those that have it in all its methods. The methods share their atoms, so they can agree on a difference that is only the sample's scatter."], "members": [{"member": "In:Ga:Zn = 1:1:1, cooled at 10 K/ps", "note": "Over 6 values, with a standard error of about 0.09. In 1, the form leaves a lasting rearrangement of the film.", "r²SCAN": 0.35, "LAK": 0.36, "HSE06": 0.36}, {"member": "In:Ga:Zn = 1:3:2, cooled at 10 K/ps", "note": "Over 7 values, with a standard error of about 0.16. In 1, the form leaves a lasting rearrangement of the film.", "r²SCAN": 0.44, "LAK": 0.45, "HSE06": 0.46}, {"member": "In:Ga:Zn = 0:2:1, cooled at 10 K/ps", "note": "Over 7 values, with a standard error of about 0.12. In 4, the form leaves a lasting rearrangement of the film.", "r²SCAN": 0.27, "LAK": 0.3, "HSE06": 0.28}], "agreement": {"margin": 0.23, "all methods": {"on_each_member's_sign": {"agree": 3, "disagree": 0}, "on_each_pair's_order": {"agree": 0, "disagree": 0, "too_close_to_tell": 3}}, "LAK against r²SCAN": {"on_each_member's_sign": {"agree": 3, "disagree": 0}, "on_each_pair's_order": {"agree": 0, "disagree": 0, "too_close_to_tell": 3}, "mean_difference": 0.0167, "mean_absolute_difference_as_percent_of_the_mean_size": 4.7, "mean_absolute_difference_in_changes_between_members_as_percent_of_their_mean_size": null}, "HSE06 against r²SCAN": {"on_each_member's_sign": {"agree": 3, "disagree": 0}, "on_each_pair's_order": {"agree": 0, "disagree": 0, "too_close_to_tell": 3}, "mean_difference": 0.0133, "mean_absolute_difference_as_percent_of_the_mean_size": 3.8, "mean_absolute_difference_in_changes_between_members_as_percent_of_their_mean_size": null}}}, {"quantity": "the mean over a film of the Ga 2p shift of the nearest metal to an H on metal at charge 0, with the hole, in eV", "methods_and_checks": ["Plane-wave PAW DFT in VASP 6.6.1, with the potentials In_d, Ga_d_GW, Zn, O and H, at 450 eV, in a periodic amorphous cell of about 72 metal atoms, made self-consistent at the one k-point (¼, ¼, ¼). Each run begins with a rough one in PBEsol, which in a charged cell gives a BRMIX warning, as it starts from neutral atoms. Every run is a single point at a structure that r²SCAN relaxed in our DFT code, in a cell that a learned potential had quenched. A defect's structure is a minimum from a search about one site. It needn't be the lowest there, nor its charge the stable one. The cell has one defect for about 100 O, and a uniform background cancels any charge. Its O are matched to the perfect film's by the least movement, which also names any vacant site, and a distance from the defect is from the nearest of that site and its H. r²SCAN and LAK are meta-GGAs, and HSE06 is a screened hybrid. A shift is a core electron's binding energy, as XPS sees it, less its element's mean in the perfect cell. An initial-state shift has no hole, and is that of the depth of r²SCAN's 1s level, for the metals too. A shift with the hole comes from the cost in total energy of taking an electron from one atom's O 1s, In 3d, Ga 2p or Zn 2p shell and out of the cell, while the valence electrons relax, without spin, and the atoms and the other core electrons are held. That cost less the 1s level's depth is set against its mean over eight O, or two atoms of that metal, drawn at random from the perfect cell, and the difference is added to the initial-state shift. A defect's cell is aligned with the perfect one on the levels of the half of the atoms that lie furthest from the defect. The atoms described are any hydroxyl's O, the nearest metal to any H on metal and, where electrons are trapped, the nearby metal or pair of metals whose spheres gain most s electrons in r²SCAN. Beside an H, those must also match the metals that hold the electrons in our DFT code. If that leaves no O or no metal, the most changed one is added, which is that within 4 Å whose 1s level the defect moves most, up or down. In, Ga and Zn count as bonded to O within 2.65, 2.35 and 2.5 Å, and to H within 2.45, 2.2 and 2.25, and H to O within 1.3. An initial-state shift can have the wrong sign beside a defect: in our first 450 or so defects, r²SCAN's hole added 0.4 to 1.0 eV at a hydroxyl, and took 0.3 to 1.0 eV from a metal with trapped electrons, 0.2 ± 0.1 from a hydride's metal and 0.1 ± 0.2 from an O beside a vacancy. Beside a charged defect that was alone, with no free carriers, the shifts would be roughly 0.2 eV higher for each positive charge and lower for each negative one, which can be 100% of them, and that isn't added. The few drawn atoms leave the zero of the shifts with a hole unsure by about 0.04 eV, or 8% of a shift of 0.5 eV. In five defects' cells, a cutoff of 600 eV or four k-points moved r²SCAN's shifts by at most 0.01 eV, or 2% of their mean size. Between gases, such shifts were within about 5% of those of PySCF with all electrons, though each metal had only two or three gases. No larger cell was tried, and no second code has repeated a film. Against hydroxyls' measured O 1s shifts in eight crystalline hydroxides and oxyhydroxides, r²SCAN's were 14% (0.16 eV) off on average, mostly too small, which passes our bar of 25%. LAK's and HSE06's were 12% off. In amorphous InGaZnO₄, ZnGa₂O₄ and ZnAl₂O₄, seven separations of O 1s from a metal's line, less the same in that metal's own oxide, were 92% (0.23 eV) off in r²SCAN, which misses that bar, though the sources themselves scatter by 0.1 to 0.3 eV. The shifts of metal–metal bonds in GaSe and InSe had the right sign and were 33% too small, but are too few for a test. No shift at a vacancy or a hydride was checked. Sites with no such form, which can be most of them, give no value. Two sites that lead to one form count once, and a quantity is over those that have it in all its methods. The methods share their atoms, so they can agree on a difference that is only the sample's scatter."], "members": [{"member": "In:Ga:Zn = 1:1:1, cooled at 10 K/ps", "note": "Over 7 values, with a standard error of about 0.08. In 3, the form leaves a lasting rearrangement of the film.", "r²SCAN": 0.08, "LAK": 0.08, "HSE06": 0.08}, {"member": "In:Ga:Zn = 1:3:2, cooled at 10 K/ps", "note": "Over 10 values, with a standard error of about 0.10. In 1, the form leaves a lasting rearrangement of the film. In 1, the form relaxes to another structure in HSE06.", "r²SCAN": 0.06, "LAK": 0.07, "HSE06": 0.06}, {"member": "In:Ga:Zn = 0:2:1, cooled at 10 K/ps", "note": "Over 15 values, with a standard error of about 0.09.", "r²SCAN": -0.09, "LAK": -0.08, "HSE06": -0.11}], "agreement": {"margin": 0.14, "all methods": {"on_each_member's_sign": {"agree": 0, "disagree": 0, "too_close_to_tell": 3}, "on_each_pair's_order": {"agree": 2, "disagree": 0, "too_close_to_tell": 1}}, "LAK against r²SCAN": {"on_each_member's_sign": {"agree": 0, "disagree": 0, "too_close_to_tell": 3}, "on_each_pair's_order": {"agree": 2, "disagree": 0, "too_close_to_tell": 1}, "mean_difference": 0.00667, "mean_absolute_difference_as_percent_of_the_mean_size": null, "mean_absolute_difference_in_changes_between_members_as_percent_of_their_mean_size": null}, "HSE06 against r²SCAN": {"on_each_member's_sign": {"agree": 0, "disagree": 0, "too_close_to_tell": 3}, "on_each_pair's_order": {"agree": 2, "disagree": 0, "too_close_to_tell": 1}, "mean_difference": -0.00667, "mean_absolute_difference_as_percent_of_the_mean_size": null, "mean_absolute_difference_in_changes_between_members_as_percent_of_their_mean_size": null}}}]}